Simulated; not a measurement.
{"pair": "B–Xe", "atomic_numbers": [5, 54], "series": ["Short-range repulsion between B and another atom", "Short-range repulsion between Xe and another atom"], "about": "The energy of two neutral atoms as they're pushed together, over that of the separate atoms in the same method. It sets how an ion scatters and slows in plasma etching, sputtering and implantation. Each value is that of the lowest electronic state found with the nuclei at rest. A real collision can be too fast to stay in that state, and can eject electrons, and in a solid the neighbours change the last few eV.", "method": "All-electron calculations in PySCF, spin-unrestricted, with scalar relativity (spin-free X2C), Gaussian nuclei, density fitting and no spin–orbit coupling. The basis is Dyall's uncontracted all-electron triple-zeta one, to which we added even-tempered diffuse functions, and d and f functions in its gaps. It has no counterpoise correction. Of the functionals, r²SCAN is the main one, and only ωB97M-V has a term for dispersion.", "search": "At each distance r²SCAN searched the spins and the numbers of filled σ, π, δ and φ orbitals, in the like double-zeta basis, with real orbitals and the symmetry C2v. It moved one electron at a time, tried the neighbouring distances' configurations and orbitals, and tried opposite spins on the two atoms. The other methods ranked up to twelve of its configurations within 2 eV of its lowest, in that basis. Its own lowest few and each of theirs were then run in the triple-zeta basis, where each method gives its lowest. They all start from r²SCAN's orbitals, so they can miss a state that it puts higher or lacks, as where Hartree–Fock would part the two spins further, or slide into another of the same symmetry. No solution's stability was tested, so one may be a saddle point, and too high. For each free atom, up to eight within 2 eV were run in every method. A d-block atom was also run from every high-spin filling of its s and d orbitals, and of their hybrids. Under about 100 eV, Hartree–Fock then made a like search of its own for the pair, and gives the lower of its two results. MP2 and CCSD(T) weren't run on that search's states.", "correlated_methods": "CCSD(T) is unrestricted MP2 in the triple-zeta basis, plus the difference between CCSD(T) and MP2 in the double-zeta one, without its highest empty orbitals. For the pair it's the lowest over the configurations that are lowest in r²SCAN, ωB97M-V or MP2. A run with an amplitude over 0.6 has broken down, and isn't counted, for the pair or for an atom. CCSD(T) also needs the same Hartree–Fock determinant in both bases. So under 100 eV it isn't given where a jump in the difference between their MP2 correlation energies suggests otherwise, as at about 0.2% of points. MP2 and CCSD(T) correlate the outer 31 of the 59 electrons, and are given only at distances where a gap still lies between those and the rest. In MP2 tests of four heavy pairs that freeze shallow shells, that raised the repulsion by up to 4% at 20 to 110 eV, and by up to 16% at a few eV.", "formulas": "ZBL, Kr–C and Molière aren't calculations of this pair. They're the general screened Coulomb formulas that simulators of sputtering and implantation use, with the last two on Firsov's screening length, as in SDTrimSP's manual (Mutzke et al., report IPP 2019-02).", "numerical_checks": "A sample of 89 pairs was searched again, about twice as widely. Atoms with open d shells are the hardest to search, and there is one such atom in 39 of those pairs, and two in 14. Of the sample's 1845 distances, the second search was over 0.05 eV lower at 5 (at worst by 0.08 eV, for Mg–La at 2.2 Å, or 4% of its energy of 2.11 eV), and the first at 4 (at worst by 0.12 eV, for Br–Zr at 2 Å, or 7.1% of its energy of -1.67 eV). At 24 test geometries of 12 pairs, a much finer grid, exact integrals on the same density, and dropping fewer nearly dependent functions each moved r²SCAN's repulsion by at most 0.004 eV, and at most 0.7%.", "lab_check": "This sort of pair hasn't been checked against measurements, which we have only for pairs of noble gases. Pairs of noble gases missed our check against 26 curves of 14 pairs, which were fitted to the scattering of fast beams between 1954 and 1974, and mostly come from one review (Leonas, Sov. Phys. Usp. 15, 266 (1973)). At the middles of those curves, from 0.4 to 78 eV, r²SCAN's closest approach is off by a mean 5.4% (the mark was 5%, the signed mean is +3.7% and the worst 13%), CCSD(T)'s by 5.4% and the ZBL formula's by 9.7%. In its changes between pairs, of a mean 0.61 Å, r²SCAN is off by 21% (the mark was a third), with the right sign in 219 of the 222 over 0.1 Å.", "doubts": ["Some of these results are doubtful; see the notes after them."], "free_atoms_in_r²SCAN": {"B": {"spin": 1, "highest_filled_level_eV": -4.58}, "Xe": {"spin": 0, "highest_filled_level_eV": -8.59}}, "energies_eV": [{"distance_Å": 0.15, "r²SCAN": 8899.4, "LDA": 8889.5, "PBE0": 8897.8, "ωB97M-V": 8900.3, "Hartree–Fock": 8909.7, "MP2": 8902.7, "CCSD(T)": 8903.6, "ZBL": 9023.5, "Kr–C": 8751.0, "Molière": 8400.0}, {"distance_Å": 0.2, "r²SCAN": 5201.8, "LDA": 5192.1, "PBE0": 5201.0, "ωB97M-V": 5203.1, "Hartree–Fock": 5213.6, "MP2": 5205.9, "CCSD(T)": 5207.4, "ZBL": 5189.4, "Kr–C": 5036.5, "Molière": 4877.4}, {"distance_Å": 0.25, "r²SCAN": 3248.1, "LDA": 3239.9, "PBE0": 3247.6, "ωB97M-V": 3249.1, "Hartree–Fock": 3258.9, "MP2": 3250.7, "CCSD(T)": 3251.9, "ZBL": 3241.0, "Kr–C": 3162.5, "Molière": 3119.0}, {"distance_Å": 0.3, "r²SCAN": 2145.0, "LDA": 2137.6, "PBE0": 2144.8, "ωB97M-V": 2146.1, "Hartree–Fock": 2154.1, "MP2": 2146.9, "CCSD(T)": 2148.0, "ZBL": 2139.5, "Kr–C": 2100.8, "Molière": 2128.9}, {"distance_Å": 0.35, "r²SCAN": 1495.2, "LDA": 1488.5, "PBE0": 1494.9, "ωB97M-V": 1496.2, "Hartree–Fock": 1502.7, "MP2": 1496.8, "CCSD(T)": 1497.6, "ZBL": 1471.4, "Kr–C": 1452.0, "Molière": 1521.3}, {"distance_Å": 0.4, "r²SCAN": 1087.4, "LDA": 1081.3, "PBE0": 1087.3, "ωB97M-V": 1088.7, "Hartree–Fock": 1095.2, "MP2": 1089.4, "CCSD(T)": 1090.2, "ZBL": 1044.8, "Kr–C": 1034.2, "Molière": 1123.6}, {"distance_Å": 0.45, "r²SCAN": 812.5, "LDA": 806.8, "PBE0": 812.6, "ωB97M-V": 814.0, "Hartree–Fock": 820.6, "MP2": 814.8, "CCSD(T)": 815.5, "ZBL": 761.3, "Kr–C": 754.4, "Molière": 850.2}, {"distance_Å": 0.5, "r²SCAN": 615.2, "LDA": 609.9, "PBE0": 615.3, "ωB97M-V": 616.7, "Hartree–Fock": 622.8, "MP2": 617.4, "CCSD(T)": 618.2, "ZBL": 566.7, "Kr–C": 561.2, "Molière": 655.0}, {"distance_Å": 0.6, "r²SCAN": 362.0, "LDA": 357.8, "PBE0": 362.1, "ωB97M-V": 363.2, "Hartree–Fock": 368.3, "MP2": 363.5, "CCSD(T)": 364.2, "ZBL": 330.3, "Kr–C": 325.7, "Molière": 404.1}, {"distance_Å": 0.7, "r²SCAN": 223.3, "LDA": 220.0, "PBE0": 223.5, "ωB97M-V": 224.5, "Hartree–Fock": 228.4, "MP2": 224.6, "CCSD(T)": 225.1, "ZBL": 202.7, "Kr–C": 198.7, "Molière": 258.2}, {"distance_Å": 0.8, "r²SCAN": 145.1, "LDA": 142.4, "PBE0": 145.2, "ωB97M-V": 146.1, "Hartree–Fock": 149.2, "MP2": 145.9, "CCSD(T)": 146.5, "ZBL": 129.3, "Kr–C": 126.0, "Molière": 168.9}, {"distance_Å": 0.9, "r²SCAN": 98.0, "LDA": 95.81, "PBE0": 98.12, "ωB97M-V": 98.88, "Hartree–Fock": 101.3, "MP2": 98.58, "CCSD(T)": 99.14, "ZBL": 84.95, "Kr–C": 82.32, "Molière": 112.3}, {"distance_Å": 1.0, "r²SCAN": 67.23, "LDA": 65.44, "PBE0": 67.32, "ωB97M-V": 68.05, "Hartree–Fock": 69.97, "MP2": 67.69, "CCSD(T)": 68.21, "ZBL": 57.15, "Kr–C": 55.04, "Molière": 75.7}, {"distance_Å": 1.1, "r²SCAN": 45.97, "LDA": 44.47, "PBE0": 46.03, "ωB97M-V": 46.73, "Hartree–Fock": 48.22, "MP2": 46.33, "CCSD(T)": 46.85, "ZBL": 39.22, "Kr–C": 37.47, "Molière": 51.54}, {"distance_Å": 1.2, "r²SCAN": 31.13, "LDA": 29.76, "PBE0": 31.2, "ωB97M-V": 31.68, "Hartree–Fock": 32.99, "MP2": 31.35, "CCSD(T)": 31.8, "ZBL": 27.38, "Kr–C": 25.88, "Molière": 35.39}, {"distance_Å": 1.3, "r²SCAN": 20.91, "LDA": 19.79, "PBE0": 21.01, "ωB97M-V": 21.43, "Hartree–Fock": 22.46, "MP2": 21.16, "CCSD(T)": 21.53, "ZBL": 19.4, "Kr–C": 18.07, "Molière": 24.47}, {"distance_Å": 1.4, "r²SCAN": 14.02, "LDA": 13.11, "PBE0": 14.15, "ωB97M-V": 14.53, "Hartree–Fock": 15.31, "MP2": 14.31, "CCSD(T)": 14.61, "ZBL": 13.95, "Kr–C": 12.74, "Molière": 17.02}, {"distance_Å": 1.5, "r²SCAN": 9.437, "LDA": 8.672, "PBE0": 9.597, "ωB97M-V": 9.933, "Hartree–Fock": 10.52, "MP2": 9.748, "CCSD(T)": 9.989, "ZBL": 10.15, "Kr–C": 9.046, "Molière": 11.9}, {"distance_Å": 1.6, "r²SCAN": 6.451, "LDA": 5.725, "PBE0": 6.616, "ωB97M-V": 6.866, "Hartree–Fock": 7.365, "MP2": 6.712, "CCSD(T)": 6.903, "ZBL": 7.477, "Kr–C": 6.463, "Molière": 8.356}, {"distance_Å": 1.8, "r²SCAN": 3.157, "LDA": 2.431, "PBE0": 3.141, "ωB97M-V": 3.415, "Hartree–Fock": 4.023, "MP2": 3.318, "CCSD(T)": 3.438, "ZBL": 4.188, "Kr–C": 3.347, "Molière": 4.167}, {"distance_Å": 2.0, "r²SCAN": 1.504, "LDA": 0.918, "PBE0": 1.508, "ωB97M-V": 1.777, "Hartree–Fock": 2.634, "MP2": 1.732, "CCSD(T)": 1.81, "ZBL": 2.436, "Kr–C": 1.759, "Molière": 2.105}, {"distance_Å": 2.2, "r²SCAN": 0.695, "LDA": 0.213, "PBE0": 0.708, "ωB97M-V": 0.94, "Hartree–Fock": 1.633, "MP2": 0.936, "CCSD(T)": 0.985, "ZBL": 1.463, "Kr–C": 0.935, "Molière": 1.073}, {"distance_Å": 2.4, "r²SCAN": 0.292, "LDA": -0.103, "PBE0": 0.307, "ωB97M-V": 0.486, "Hartree–Fock": 1.025, "MP2": 0.506, "CCSD(T)": 0.538, "ZBL": 0.902, "Kr–C": 0.501, "Molière": 0.552}, {"distance_Å": 2.6, "r²SCAN": 0.096, "LDA": -0.224, "PBE0": 0.11, "ωB97M-V": 0.234, "Hartree–Fock": 0.638, "MP2": 0.262, "CCSD(T)": 0.284, "ZBL": 0.568, "Kr–C": 0.271, "Molière": 0.286}, {"distance_Å": 2.8, "r²SCAN": 0.007, "LDA": -0.247, "PBE0": 0.018, "ωB97M-V": 0.095, "Hartree–Fock": 0.39, "MP2": 0.12, "CCSD(T)": 0.138, "ZBL": 0.364, "Kr–C": 0.147, "Molière": 0.149}, {"distance_Å": 3.0, "r²SCAN": -0.028, "LDA": -0.225, "PBE0": -0.019, "ωB97M-V": 0.022, "Hartree–Fock": 0.234, "MP2": 0.04, "CCSD(T)": 0.055, "ZBL": 0.236, "Kr–C": 0.08, "Molière": 0.078}], "closest_approach": {"about": "The turning point of a head-on collision with that energy in the centre-of-mass frame, by interpolating each method's energies.", "values": [{"energy_eV": 1, "distance_Å": {"r²SCAN": 2.108, "LDA": 1.984, "PBE0": 2.11, "ωB97M-V": 2.181, "Hartree–Fock": 2.411, "MP2": 2.178, "CCSD(T)": 2.195, "ZBL": 2.356, "Kr–C": 2.179, "Molière": 2.221}, "formulas'_errors_in_%_of_r²SCAN's_distance": {"ZBL": 11.8, "Kr–C": 3.4, "Molière": 5.4}, "of_the_methods_but_Hartree–Fock": {"spread_in_%_of_r²SCAN's_distance": 10.0, "against_ZBL": "all stop the atoms closer together"}}, {"energy_eV": 3, "distance_Å": {"r²SCAN": 1.814, "LDA": 1.752, "PBE0": 1.813, "ωB97M-V": 1.839, "Hartree–Fock": 1.938, "MP2": 1.83, "CCSD(T)": 1.841, "ZBL": 1.922, "Kr–C": 1.834, "Molière": 1.896}, "formulas'_errors_in_%_of_r²SCAN's_distance": {"ZBL": 5.9, "Kr–C": 1.1, "Molière": 4.5}, "of_the_methods_but_Hartree–Fock": {"spread_in_%_of_r²SCAN's_distance": 4.9, "against_ZBL": "all stop the atoms closer together"}}, {"energy_eV": 10, "distance_Å": {"r²SCAN": 1.485, "LDA": 1.466, "PBE0": 1.489, "ωB97M-V": 1.498, "Hartree–Fock": 1.514, "MP2": 1.493, "CCSD(T)": 1.5, "ZBL": 1.505, "Kr–C": 1.471, "Molière": 1.549}, "formulas'_errors_in_%_of_r²SCAN's_distance": {"ZBL": 1.3, "Kr–C": -1.0, "Molière": 4.3}, "of_the_methods_but_Hartree–Fock": {"spread_in_%_of_r²SCAN's_distance": 2.3, "against_ZBL": "all stop the atoms closer together"}}, {"energy_eV": 30, "distance_Å": {"r²SCAN": 1.209, "LDA": 1.198, "PBE0": 1.21, "ωB97M-V": 1.214, "Hartree–Fock": 1.225, "MP2": 1.211, "CCSD(T)": 1.215, "ZBL": 1.174, "Kr–C": 1.16, "Molière": 1.245}, "formulas'_errors_in_%_of_r²SCAN's_distance": {"ZBL": -2.9, "Kr–C": -4.1, "Molière": 2.9}, "of_the_methods_but_Hartree–Fock": {"spread_in_%_of_r²SCAN's_distance": 1.4, "against_ZBL": "all stop the atoms farther apart"}}, {"energy_eV": 100, "distance_Å": {"r²SCAN": 0.895, "LDA": 0.889, "PBE0": 0.895, "ωB97M-V": 0.897, "Hartree–Fock": 0.904, "MP2": 0.896, "CCSD(T)": 0.898, "ZBL": 0.86, "Kr–C": 0.854, "Molière": 0.929}, "formulas'_errors_in_%_of_r²SCAN's_distance": {"ZBL": -3.8, "Kr–C": -4.6, "Molière": 3.8}, "of_the_methods_but_Hartree–Fock": {"spread_in_%_of_r²SCAN's_distance": 1.0, "against_ZBL": "all stop the atoms farther apart"}}, {"energy_eV": 300, "distance_Å": {"r²SCAN": 0.638, "LDA": 0.635, "PBE0": 0.638, "ωB97M-V": 0.639, "Hartree–Fock": 0.642, "MP2": 0.639, "CCSD(T)": 0.639, "ZBL": 0.619, "Kr–C": 0.616, "Molière": 0.666}, "formulas'_errors_in_%_of_r²SCAN's_distance": {"ZBL": -2.9, "Kr–C": -3.4, "Molière": 4.4}, "of_the_methods_but_Hartree–Fock": {"spread_in_%_of_r²SCAN's_distance": 0.6, "against_ZBL": "all stop the atoms farther apart"}}, {"energy_eV": 1000, "distance_Å": {"r²SCAN": 0.414, "LDA": 0.413, "PBE0": 0.414, "ωB97M-V": 0.4142, "Hartree–Fock": 0.4154, "MP2": 0.4144, "CCSD(T)": 0.4145, "ZBL": 0.4067, "Kr–C": 0.4052, "Molière": 0.4204}, "formulas'_errors_in_%_of_r²SCAN's_distance": {"ZBL": -1.8, "Kr–C": -2.1, "Molière": 1.6}, "of_the_methods_but_Hartree–Fock": {"spread_in_%_of_r²SCAN's_distance": 0.4, "against_ZBL": "all stop the atoms farther apart"}}, {"energy_eV": 3000, "distance_Å": {"r²SCAN": 0.2591, "LDA": 0.2588, "PBE0": 0.2591, "ωB97M-V": 0.2592, "Hartree–Fock": 0.2595, "MP2": 0.2592, "CCSD(T)": 0.2593, "ZBL": 0.2589, "Kr–C": 0.2561, "Molière": 0.2548}, "formulas'_errors_in_%_of_r²SCAN's_distance": {"ZBL": -0.1, "Kr–C": -1.2, "Molière": -1.7}, "of_the_methods_but_Hartree–Fock": {"spread_in_%_of_r²SCAN's_distance": 0.2, "against_ZBL": "they disagree on the sign"}}]}, "momentum_transfer_cross_section": {"about": "The classical scattering integral of 1 − cos θ over the impact area, at that energy in the centre-of-mass frame, by our own quadrature. A calculated curve counts only where it's positive, so the pair's attraction is left out. The nuclear stopping is the energy that the moving atom loses to one at rest, integrated over the impact area, and so is that area times half its loss in a head-on collision. It's for the elements' mean masses, and leaves out electronic stopping.", "values": [{"energy_eV": 100, "area_Å²": {"r²SCAN": 3.1, "LDA": 3.06, "PBE0": 3.1, "ωB97M-V": 3.11, "Hartree–Fock": 3.15, "MP2": 3.1, "CCSD(T)": 3.12, "ZBL": 2.84, "Kr–C": 2.79, "Molière": 3.29}, "formulas'_errors_in_%_of_r²SCAN's_area": {"ZBL": -8.3, "Kr–C": -9.8, "Molière": 6.1}, "nuclear_stopping": {"B on Xe": {"energy_in_the_laboratory_eV": 108, "eV_Å²": {"r²SCAN": 47.1, "ZBL": 43.2}}, "Xe on B": {"energy_in_the_laboratory_eV": 1315, "eV_Å²": {"r²SCAN": 572.0, "ZBL": 524.0}}}}, {"energy_eV": 300, "area_Å²": {"r²SCAN": 1.64, "LDA": 1.62, "PBE0": 1.64, "ωB97M-V": 1.64, "Hartree–Fock": 1.66, "MP2": 1.64, "CCSD(T)": 1.65, "ZBL": 1.53, "Kr–C": 1.51, "Molière": 1.79}, "formulas'_errors_in_%_of_r²SCAN's_area": {"ZBL": -6.8, "Kr–C": -7.8, "Molière": 9.1}, "nuclear_stopping": {"B on Xe": {"energy_in_the_laboratory_eV": 325, "eV_Å²": {"r²SCAN": 74.8, "ZBL": 69.8}}, "Xe on B": {"energy_in_the_laboratory_eV": 3944, "eV_Å²": {"r²SCAN": 909.0, "ZBL": 847.0}}}}, {"energy_eV": 1000, "area_Å²": {"r²SCAN": 0.736, "LDA": 0.731, "PBE0": 0.736, "ωB97M-V": 0.737, "Hartree–Fock": 0.742, "MP2": 0.737, "CCSD(T)": 0.738, "ZBL": 0.696, "Kr–C": 0.691, "Molière": 0.777}, "formulas'_errors_in_%_of_r²SCAN's_area": {"ZBL": -5.4, "Kr–C": -6.0, "Molière": 5.7}, "nuclear_stopping": {"B on Xe": {"energy_in_the_laboratory_eV": 1082, "eV_Å²": {"r²SCAN": 112.0, "ZBL": 106.0}}, "Xe on B": {"energy_in_the_laboratory_eV": 13146, "eV_Å²": {"r²SCAN": 1360.0, "ZBL": 1290.0}}}}, {"energy_eV": 3000, "area_Å²": {"r²SCAN": 0.306, "LDA": 0.305, "PBE0": 0.306, "ωB97M-V": 0.306, "Hartree–Fock": 0.307, "MP2": 0.306, "CCSD(T)": 0.307, "ZBL": 0.302, "Kr–C": 0.298, "Molière": 0.308}, "formulas'_errors_in_%_of_r²SCAN's_area": {"ZBL": -1.4, "Kr–C": -2.7, "Molière": 0.6}, "nuclear_stopping": {"B on Xe": {"energy_in_the_laboratory_eV": 3247, "eV_Å²": {"r²SCAN": 140.0, "ZBL": 138.0}}, "Xe on B": {"energy_in_the_laboratory_eV": 39437, "eV_Å²": {"r²SCAN": 1700.0, "ZBL": 1670.0}}}}]}, "electronic_states": {"about": "In r²SCAN. The screening is the energy as a share of the bare nuclei's repulsion. The spin is the excess of electrons with one spin over those with the other, or 2S. Where S² is well over S(S + 1), the determinant mixes several spin states, and its spin needn't be the true ground state's. Other methods' spins are given where their lowest configuration's differs. A dipole is positive if the second atom's end is. The next configuration's energy is over the lowest's, and is given only where one that was run lies within 1 eV. It has to differ in its numbers of σ, π, δ or φ electrons, or of doubly filled orbitals.", "values": [{"distance_Å": 0.15, "screening": 0.343, "electrons": "25 σ, 26 π, 8 δ", "spin": 3, "S²": 3.75, "highest_filled_level_eV": -2.37, "dipole_D": 3.24, "spin_in_other_methods": {"LDA": 1}, "next_configuration_eV": 0.58, "starts_tried": 14}, {"distance_Å": 0.2, "screening": 0.268, "electrons": "24 σ, 27 π, 8 δ", "spin": 1, "S²": 0.76, "highest_filled_level_eV": -1.38, "dipole_D": -2.84, "spin_in_other_methods": {"Hartree–Fock": 3}, "starts_tried": 14}, {"distance_Å": 0.25, "screening": 0.209, "electrons": "24 σ, 27 π, 8 δ", "spin": 1, "S²": 0.76, "highest_filled_level_eV": -2.08, "dipole_D": -2.82, "starts_tried": 11}, {"distance_Å": 0.3, "screening": 0.166, "electrons": "24 σ, 27 π, 8 δ", "spin": 1, "S²": 0.76, "highest_filled_level_eV": -1.69, "dipole_D": -3.25, "spin_in_other_methods": {"Hartree–Fock": 3}, "starts_tried": 12}, {"distance_Å": 0.35, "screening": 0.135, "electrons": "25 σ, 26 π, 8 δ", "spin": 3, "S²": 3.75, "highest_filled_level_eV": -2.67, "dipole_D": 3.12, "spin_in_other_methods": {"LDA": 1}, "next_configuration_eV": 0.53, "starts_tried": 15}, {"distance_Å": 0.4, "screening": 0.112, "electrons": "25 σ, 26 π, 8 δ", "spin": 3, "S²": 3.75, "highest_filled_level_eV": -2.9, "dipole_D": 2.78, "starts_tried": 16}, {"distance_Å": 0.45, "screening": 0.094, "electrons": "25 σ, 26 π, 8 δ", "spin": 3, "S²": 3.75, "highest_filled_level_eV": -2.46, "dipole_D": 2.84, "starts_tried": 19}, {"distance_Å": 0.5, "screening": 0.0791, "electrons": "25 σ, 26 π, 8 δ", "spin": 3, "S²": 3.75, "highest_filled_level_eV": -1.95, "dipole_D": 3.04, "spin_in_other_methods": {"Hartree–Fock": 1}, "starts_tried": 19}, {"distance_Å": 0.6, "screening": 0.0559, "electrons": "25 σ, 26 π, 8 δ", "spin": 3, "S²": 3.75, "highest_filled_level_eV": -2.48, "dipole_D": 1.51, "starts_tried": 15}, {"distance_Å": 0.7, "screening": 0.0402, "electrons": "25 σ, 26 π, 8 δ", "spin": 3, "S²": 3.76, "highest_filled_level_eV": -2.35, "dipole_D": -1.5, "next_configuration_eV": 0.39, "starts_tried": 16}, {"distance_Å": 0.8, "screening": 0.0299, "electrons": "25 σ, 26 π, 8 δ", "spin": 3, "S²": 3.76, "highest_filled_level_eV": -2.98, "dipole_D": -0.49, "next_configuration_eV": 0.84, "starts_tried": 16}, {"distance_Å": 0.9, "screening": 0.0227, "electrons": "25 σ, 26 π, 8 δ", "spin": 3, "S²": 3.76, "highest_filled_level_eV": -3.71, "dipole_D": 0.22, "starts_tried": 12}, {"distance_Å": 1.0, "screening": 0.0173, "electrons": "25 σ, 26 π, 8 δ", "spin": 3, "S²": 3.76, "highest_filled_level_eV": -3.62, "dipole_D": 0.51, "starts_tried": 12}, {"distance_Å": 1.1, "screening": 0.013, "electrons": "25 σ, 26 π, 8 δ", "spin": 3, "S²": 3.76, "highest_filled_level_eV": -3.57, "dipole_D": 0.8, "spin_in_other_methods": {"LDA": 1, "ωB97M-V": 1}, "next_configuration_eV": 0.62, "starts_tried": 10}, {"distance_Å": 1.2, "screening": 0.00961, "electrons": "25 σ, 26 π, 8 δ", "spin": 3, "S²": 3.76, "highest_filled_level_eV": -3.58, "dipole_D": 1.22, "spin_in_other_methods": {"LDA": 1, "ωB97M-V": 1, "MP2": 1, "CCSD(T)": 1}, "next_configuration_eV": 0.46, "starts_tried": 10}, {"distance_Å": 1.3, "screening": 0.00699, "electrons": "25 σ, 26 π, 8 δ", "spin": 3, "S²": 3.76, "highest_filled_level_eV": -3.63, "dipole_D": 1.68, "spin_in_other_methods": {"LDA": 1, "ωB97M-V": 1, "MP2": 1, "CCSD(T)": 1}, "next_configuration_eV": 0.42, "starts_tried": 10}, {"distance_Å": 1.4, "screening": 0.00505, "electrons": "25 σ, 26 π, 8 δ", "spin": 3, "S²": 3.76, "highest_filled_level_eV": -3.69, "dipole_D": 2.1, "spin_in_other_methods": {"LDA": 1, "ωB97M-V": 1, "MP2": 1, "CCSD(T)": 1}, "next_configuration_eV": 0.4, "starts_tried": 10}, {"distance_Å": 1.5, "screening": 0.00364, "electrons": "25 σ, 26 π, 8 δ", "spin": 3, "S²": 3.76, "highest_filled_level_eV": -3.75, "dipole_D": 2.46, "spin_in_other_methods": {"LDA": 1, "ωB97M-V": 1, "MP2": 1, "CCSD(T)": 1}, "next_configuration_eV": 0.34, "starts_tried": 12}, {"distance_Å": 1.6, "screening": 0.00265, "electrons": "25 σ, 26 π, 8 δ", "spin": 3, "S²": 3.76, "highest_filled_level_eV": -3.81, "dipole_D": 2.75, "spin_in_other_methods": {"LDA": 1, "PBE0": 1, "ωB97M-V": 1, "MP2": 1, "CCSD(T)": 1}, "next_configuration_eV": 0.22, "starts_tried": 12}, {"distance_Å": 1.8, "screening": 0.00146, "electrons": "26 σ, 25 π, 8 δ", "spin": 1, "S²": 0.76, "highest_filled_level_eV": -3.68, "dipole_D": 5.1, "spin_in_other_methods": {"Hartree–Fock": 3}, "next_configuration_eV": 0.2, "starts_tried": 11}, {"distance_Å": 2.0, "screening": 0.000774, "electrons": "26 σ, 25 π, 8 δ", "spin": 1, "S²": 0.76, "highest_filled_level_eV": -3.69, "dipole_D": 4.32, "next_configuration_eV": 0.75, "starts_tried": 9}, {"distance_Å": 2.2, "screening": 0.000393, "electrons": "26 σ, 25 π, 8 δ", "spin": 1, "S²": 0.76, "highest_filled_level_eV": -3.77, "dipole_D": 3.51, "starts_tried": 8}, {"distance_Å": 2.4, "screening": 0.00018, "electrons": "26 σ, 25 π, 8 δ", "spin": 1, "S²": 0.76, "highest_filled_level_eV": -3.89, "dipole_D": 2.77, "starts_tried": 7}, {"distance_Å": 2.6, "screening": 6.41e-05, "electrons": "26 σ, 25 π, 8 δ", "spin": 1, "S²": 0.76, "highest_filled_level_eV": -4.03, "dipole_D": 2.13, "starts_tried": 7}, {"distance_Å": 2.8, "screening": 5.26e-06, "electrons": "26 σ, 25 π, 8 δ", "spin": 1, "S²": 0.76, "highest_filled_level_eV": -4.16, "dipole_D": 1.58, "next_configuration_eV": 0.72, "starts_tried": 7}, {"distance_Å": 3.0, "screening": -2.18e-05, "electrons": "26 σ, 25 π, 8 δ", "spin": 1, "S²": 0.76, "highest_filled_level_eV": -4.28, "dipole_D": 1.14, "next_configuration_eV": 0.46, "starts_tried": 7}]}, "convergence_with_the_basis": [{"distance_Å": 0.25, "r²SCAN_eV": {"double_zeta": 3256.6, "triple_zeta": 3248.1, "quadruple_zeta": 3246.8}, "triple_over_quadruple_in_%": 0.0}, {"distance_Å": 0.6, "r²SCAN_eV": {"double_zeta": 365.6, "triple_zeta": 362.0, "quadruple_zeta": 361.6}, "triple_over_quadruple_in_%": 0.1}, {"distance_Å": 1.2, "r²SCAN_eV": {"double_zeta": 31.68, "triple_zeta": 31.13, "quadruple_zeta": 31.04}, "triple_over_quadruple_in_%": 0.3}, {"distance_Å": 1.8, "r²SCAN_eV": {"double_zeta": 3.251, "triple_zeta": 3.157, "quadruple_zeta": 3.143}, "triple_over_quadruple_in_%": 0.4}], "against_VASP": {"about": "How close VASP's PAW files can come. These are other runs than those above: r²SCAN without spin and with Fermi smearing of 0.3 eV, for the pair and its atoms, so that both codes treat spin and occupations alike. The values are free energies. VASP had its PBE-made files, a cubic box of 11 Å and the stated cutoff. Its error is against PySCF with all electrons, and includes those of its frozen cores, its overlapping spheres, its cutoff and its box, and that of PySCF's basis. The box's reached 3.5% in tests with Cs, at 3 eV. VASP's error is given as a percentage only where the all-electron repulsion is over 3 eV. A null is a run that didn't converge or finish, as VASP's may not where its spheres overlap far.", "values": [{"distance_Å": 0.7, "all_electrons_eV": 223.4, "VASP_eV": {"B and Xe at 400 eV": 196.7, "B_h_GW and Xe_sv_GW at 900 eV": 176.3}, "error_in_%": {"B and Xe at 400 eV": -12.0, "B_h_GW and Xe_sv_GW at 900 eV": -21.1}}, {"distance_Å": 0.8, "all_electrons_eV": 145.5, "VASP_eV": {"B and Xe at 400 eV": 141.7, "B_h_GW and Xe_sv_GW at 900 eV": 127.4}, "error_in_%": {"B and Xe at 400 eV": -2.6, "B_h_GW and Xe_sv_GW at 900 eV": -12.5}}, {"distance_Å": 0.9, "all_electrons_eV": 98.73, "VASP_eV": {"B and Xe at 400 eV": 101.1, "B_h_GW and Xe_sv_GW at 900 eV": 92.61}, "error_in_%": {"B and Xe at 400 eV": 2.4, "B_h_GW and Xe_sv_GW at 900 eV": -6.2}}, {"distance_Å": 1.0, "all_electrons_eV": 67.83, "VASP_eV": {"B and Xe at 400 eV": 71.1, "B_h_GW and Xe_sv_GW at 900 eV": 66.42}, "error_in_%": {"B and Xe at 400 eV": 4.8, "B_h_GW and Xe_sv_GW at 900 eV": -2.1}}, {"distance_Å": 1.1, "all_electrons_eV": 46.32, "VASP_eV": {"B and Xe at 400 eV": 49.21, "B_h_GW and Xe_sv_GW at 900 eV": 46.18}, "error_in_%": {"B and Xe at 400 eV": 6.2, "B_h_GW and Xe_sv_GW at 900 eV": -0.3}}, {"distance_Å": 1.2, "all_electrons_eV": 31.36, "VASP_eV": {"B and Xe at 400 eV": 33.59, "B_h_GW and Xe_sv_GW at 900 eV": 31.37}, "error_in_%": {"B and Xe at 400 eV": 7.1, "B_h_GW and Xe_sv_GW at 900 eV": 0.1}}, {"distance_Å": 1.3, "all_electrons_eV": 21.12, "VASP_eV": {"B and Xe at 400 eV": 22.71, "B_h_GW and Xe_sv_GW at 900 eV": 21.13}, "error_in_%": {"B and Xe at 400 eV": 7.5, "B_h_GW and Xe_sv_GW at 900 eV": 0.0}}, {"distance_Å": 1.4, "all_electrons_eV": 14.23, "VASP_eV": {"B and Xe at 400 eV": 15.3, "B_h_GW and Xe_sv_GW at 900 eV": 14.22}, "error_in_%": {"B and Xe at 400 eV": 7.5, "B_h_GW and Xe_sv_GW at 900 eV": -0.1}}, {"distance_Å": 1.5, "all_electrons_eV": 9.615, "VASP_eV": {"B and Xe at 400 eV": 10.34, "B_h_GW and Xe_sv_GW at 900 eV": 9.598}, "error_in_%": {"B and Xe at 400 eV": 7.6, "B_h_GW and Xe_sv_GW at 900 eV": -0.2}}, {"distance_Å": 1.6, "all_electrons_eV": 6.532, "VASP_eV": {"B and Xe at 400 eV": 7.041, "B_h_GW and Xe_sv_GW at 900 eV": 6.515}, "error_in_%": {"B and Xe at 400 eV": 7.8, "B_h_GW and Xe_sv_GW at 900 eV": -0.3}}, {"distance_Å": 1.8, "all_electrons_eV": 3.056, "VASP_eV": {"B and Xe at 400 eV": 3.336, "B_h_GW and Xe_sv_GW at 900 eV": 3.042}, "error_in_%": {"B and Xe at 400 eV": 9.2, "B_h_GW and Xe_sv_GW at 900 eV": -0.5}}]}, "notes_on_the_results": {"doubts": ["At 0.2, 0.7 Å a coupled-cluster amplitude is over 0.25, so one determinant describes the pair poorly, and MP2 and CCSD(T) are less sure there."]}, "run_times": ["a free atom's levels in PySCF, in r²SCAN and then Hartree–Fock, to choose its frozen core, 2 runs (1 atoms): 2 to 4 s each on 16 vCPUs (AMD EPYC).", "all-electron runs of a free atom in PySCF: a search of its configurations in r²SCAN, and then LDA, PBE0, ωB97M-V, Hartree–Fock, MP2 and CCSD(T), 2 runs (1 atoms): 6 to 53 s each on 16 vCPUs (AMD EPYC).", "all-electron runs of the pair at each distance in PySCF: a search of its configurations in r²SCAN, and then LDA, PBE0, ωB97M-V, Hartree–Fock, MP2 and CCSD(T) (2 atoms): 2,479 s on 32 vCPUs (AMD EPYC).", "a search of the pair's configurations, in all-electron Hartree–Fock in PySCF (2 atoms): 458 s on 16 vCPUs (Intel Xeon).", "all-electron r²SCAN single points without spin in PySCF, of the pair and its atoms (2 atoms): 65 s on 16 vCPUs (Intel Xeon)."]}